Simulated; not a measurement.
{"formula": "HfTi2PdN", "space_group": "P4/mmm", "property": "orbital make-up of the electronic states", "method": {"name": "r²SCAN, with Löwdin's projections of the states", "program": "our DFT code", "known_error": "In our tests on 61 crystals, our DFT code and VASP agreed within 0.05 eV on a centre and 1 point on a share nine times in ten, but another choice of orbitals often changes a share by 10 to 60% of itself, and typically moves a centre by 0.1 eV, or by 0.3 for an early metal's d and 0.7 for a metal's p."}, "notes": ["Our DFT code projects the states on free atoms' orbitals, made orthogonal by Löwdin's method, and our own script averages over energy, so counts and shares are approximate.", "A shell's centre is the mean energy of the middle 80% of its filled states, over all its element's atoms, and its marks are the means around their 10% and 90% points. Its count includes its share of the bonds, so a formally empty shell has one too.", "What a shell has below the lowest energy that is counted, as in the 2s bands of N, O and F, is left out, so its count can be short.", "Energies are from the Fermi level, and states are counted down to −12 eV. A shell may have gaps between its marks, so its centre is a mean and needn't be a level. Weight in a distant band can pull a mark far out, and the centre too.", "Densities of states are of both spins, and are converged to about 5%, except beside narrow peaks and in dips. Those at the Fermi level are averaged over about 0.1 eV, so beside a steep edge they take in its tail.", "The rest of the states lies in shells that aren't named, such as most elements' outer s, or in no orbital, as between the atoms. Most metals' empty p shells aren't projected on, so their neighbours' counts and shares take in part of that weight.", "These states are calculated without spin–orbit coupling, which would split Hf 5d."], "structure": {"cell": {"a": 4.102, "c": 4.369}, "sites": [["Hf", "1a", 0, 0, 0], ["Ti", "2e", 0, 0.5, 0.5], ["Pd", "1c", 0.5, 0.5, 0], ["N", "1b", 0, 0, 0.5]], "relaxed_in": "r²SCAN", "starting_structure": "a calculated one from the Alexandria database"}, "values": {"filled_shells": {"Hf 5d": {"electrons_per_atom": 2.8, "centre_eV": -2.6, "lower_mark_eV": -5.8, "upper_mark_eV": -0.5}, "Ti 3d": {"electrons_per_atom": 2.7, "centre_eV": -1.97, "lower_mark_eV": -5.6, "upper_mark_eV": -0.3}, "Pd 4d": {"electrons_per_atom": 9.1, "centre_eV": -3.5, "lower_mark_eV": -4.2, "upper_mark_eV": -2.4}, "N 2p": {"electrons_per_atom": 4.1, "centre_eV": -5.53, "lower_mark_eV": -6.8, "upper_mark_eV": -3.8}}, "states_at_the_fermi_level_per_eV_per_atom": 0.47, "mean_states_per_eV_per_atom_in_ranges_from_the_fermi_level": {"−1.5 to 0 eV": 0.75, "−0.3 to 0 eV": 0.49, "0 to 0.3 eV": 0.63, "0 to 1.5 eV": 0.89}, "shares_at_the_fermi_level_percent": {"Ti 3d": 65, "Hf 5d": 14, "Pd 4d": 9, "N 2p": 1, "the rest": 11}, "states_at_the_fermi_level_per_eV_per_atom_of_its_element": {"Hf 5d": 0.33, "Ti 3d": 0.76, "Pd 4d": 0.21, "N 2p": 0.028}}, "ground_state": {"method": "r²SCAN", "program": "our DFT code", "energy_above_hull_meV_per_atom": 62, "magnetic_order": "none"}, "notes_on_the_results": {"notes": ["Within 1.5 eV of the Fermi level the density of states, per eV and atom and averaged over about 0.1 eV, is highest (1.18) at +0.40 eV. It stays above half of that from +0.12 to +0.68 eV. Within 1.5 eV of the Fermi level it is lowest (0.36) at the lower end of that range."]}, "run_times": {"this_property": ["Our DFT code, r²SCAN single point with density of states (5 atoms, 648 k-points, 3,840-point k-mesh for the density of states): 29 s on 4 vCPUs (AMD EPYC)."]}}